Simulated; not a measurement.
{"formula": "La2PdAg", "space_group": "P2_1/m", "property": "optical response and colour of a metal", "method": {"name": "r²SCAN", "program": "dft", "known_error": "In our tests on 21 metals, its reflectance near 633 nm missed the measured one by 4 percentage points in the median, but by 19 to 28 in copper, TiN and AuAl₂, and in an earlier test by 38 in VN."}, "notes": ["The spectrum is that of independent particles, without local fields or spin–orbit coupling. The free electrons' damping isn't calculated, but taken as 0.1 eV. The transitions between bands are smeared by 0.1 eV, and their lifetimes, which would smooth peaks and dips, are left out.", "A reflectance is a flat surface's at normal incidence, and the colour is that of its mirror reflection in daylight. They and ε are means over polarisations. The film is free-standing and has that mean ε, and the sunlight is AM1.5G. The sphere is far smaller than the wavelength, and a value for a range is a mean over photon energy. The dip is the lowest clear local minimum from 390 to 750 nm, and its place is only rough.", "r²SCAN puts the filled d bands of Ag too high, so any transitions from them begin too low, in a true metal by some tenths of an eV. r²SCAN misplaces the f levels of La, so the transitions from or to them are unreliable.", "The lowest plasmon is taken as the first energy at which ε₁ rises through zero with an ε₂ under 2, or under 5 if that zero is sharp. The strongest peak of energy loss can lie far higher. Over 8 eV ε₁ often grazes zero, so the plasmon can be many eV wide, and another zero could have counted. Its energy hasn't been tested against measurement."], "structure": {"cell": {"a": 6.114, "b": 4.773, "c": 8.022, "beta": 111.79}, "sites": [["La", "2e", 0.2194, 0.25, 0.433], ["La", "2e", 0.2411, 0.25, 0.925], ["Pd", "2e", 0.6597, 0.25, 0.2944], ["Ag", "2e", 0.6731, 0.25, 0.7918]], "relaxed_in": "r²SCAN", "starting_structure": "a calculated one from the Alexandria database"}, "values": {"unscreened_plasma_energy_of_free_electrons_eV": 3.83, "least_unscreened_plasma_energy_over_polarisations_eV": 3.51, "polarisation_of_plasmon_and_onset": "in the direction in which the crystal conducts best", "lowest_plasmon_eV": 10.76, "interband_onset_eV": null, "reflectance_percent": {"450 nm": 42, "550 nm": 45, "633 nm": 52, "650 nm": 53}, "permittivity_at_633_nm": {"ε1": -3.6, "ε2": 12}, "dip_in_reflectance": {"wavelength_nm": 410, "reflectance_percent": 39}, "interband_ε2": {"0.5 eV": 52, "0.75 eV": 37, "1 eV": 26, "1.25 eV": 24, "1.5 eV": 17, "2 eV": 11, "3 eV": 8.7, "5 eV": 5.6}, "plasmonic_quality_−ε1/ε2_at_633_nm": 0.31, "colour_CIELAB": {"L*": 74, "a*": 2, "b*": 5, "C*": 5}, "sunlight_absorbed_by_an_opaque_piece_percent": 42, "daylight_through_a_10_nm_film_percent": 38, "width_of_hyperbolic_range_eV": 0.0, "absorption_of_a_small_sphere_in_water_um2_per_um3": {"400 to 700 nm": 24, "700 to 1350 nm": 7.2}, "mean_interband_ε2_from_800_to_2500_nm": 30}, "ground_state": {"method": "r²SCAN", "program": "dft", "energy_above_hull_meV_per_atom": 17, "magnetic_order": "none"}, "notes_on_the_results": {"notes": ["The free electrons' plasma energy is 3.83 eV (4.2 along b, 3.8 at 17° from a and 3.5 at 39° from c). The plasmon is given for light polarised in the direction in which the crystal conducts best. That polarisation's ε₁ first rises through zero at 2.24 eV, but with an ε₂ of 9.5 that is too damped to count as a plasmon. The lowest zero that is sharp, or has little loss, is the plasmon at 10.76 eV.", "For light polarised in the direction in which the crystal conducts best, the ε₂ of the transitions between bands is already over 1 at 0.3 eV, the lowest energy that is looked at, so no onset is given. A clear window, in which it stays under 1 just above the plasmon, is looked for only where the plasmon lies under 5 eV.", "At 633 nm, depending on the polarisation, the reflectance runs from 46 to 55%, a contrast of 9 points.", "The absorption of a small sphere of it in water has no strong, clear peak between 0.5 and 5 eV, but rises to 81 μm² per μm³ by 5 eV. The sphere's plasmon needs ε₁ near −3.5 and a small ε₂.", "From 2.76 eV to 3.75 eV, ε₁ is negative for one polarisation and positive for another, and that is the widest of several such stretches. But to count as hyperbolic it has to be larger in size than ε₂ in both, and no such range is 0.05 eV wide. Within that stretch it comes nearest at 3.24 eV, where ε is −1.2 + 9.1i at 25° from c and 2.6 + 9.7i along b.", "The remaining notes are on the crystal's structure and ground state.", "Another structure of this formula, one built by analogy with a form of La₂CoAg, in space group P2_1/m too but with its atoms arranged differently, lies 10 meV per atom below the crystal."]}, "run_times": {"this_property": ["r²SCAN single point with independent-particle optics (8 atoms, 270 k-points, 135-point k-mesh for the optics, 179 bands, k·p interpolation between the k-points): 3.2 min on 4 vCPUs (Intel Xeon)."]}}